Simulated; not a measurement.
{"series": "Wet etching by Br₂, as an oxidant, with 3 further water molecules: M(OH)₂(H₂O)–AsH₂", "what_changes": "the element M", "about": "These values are gathered from the members' own records, and the series may have further members that aren't given here. A pair of members is compared in the methods that have both. The methods disagree on it if two put it in opposite orders, each by more than any stated margin, and it's otherwise too close to tell if one is within that margin. Signs are counted likewise. A percentage is null where the mean size is within the margin. Agreement between methods doesn't show that they're right.", "quantities": [{"quantity": "the free-energy barrier at 25 °C, in kJ/mol, as the largest rise from the separate reactants, their complex or an intermediate", "methods_and_checks": ["Each cluster is a free molecule, whose name gives the bond that breaks after a dash, or as atoms 1 and 2 of its SMILES, and one step's rate isn't a film's etch rate. The functionals' values are def2-TZVPD single points by PySCF 2.15.1, in SMD water unless another continuum is named, on B3LYP-D4's structures, which a learned potential proposed, and with B3LYP-D4's vibrations. Any CCSD(T) is Psi4 1.11's DLPNO, with MP2's correction to the basis limit and ωB97M-V's solvation. The separate reactants are the cluster alone, and the etchant with its waters, each at 1 mol/L but for water, which is pure. Every method's barrier is along the path whose top is the lowest found by ωB97M-V, though it may start from a minimum beside that path, and every method's highest free energy is on that same path, which needn't be the lowest by the other methods. These calculations missed their check against measurements. ωB97M-V's barriers are 13 kJ/mol (17%) off on average for molecules in water, and order 49 of 53 clearly different pairs rightly, but its differences are about as far off as the measured ones are large. Against films' etch rates it's 27 kJ/mol (30%) off for Si, Ge and their compounds, and 44 (54%) too low for metals' oxides. It orders only 24 of 35 clear pairs of films rightly, and wrongly makes nitride faster than silica in dilute HF, and Ge slower than Si in H₂O₂.", "A metal starts with at most four neighbours here, fewer than it has in many solids, and so may react far more easily than its film. Its levels include its uptake of water, which is taken to be fast, so they aren't like for like with a nonmetal's. It can take up only the case's own few waters, which it shares with any second metal, so it may still have too few.", "The products' complex is the lowest oxidised form that was found, which may lie further steps beyond the last saddle."], "members": [{"member": "Al(OH)₂(H₂O)–AsH₂", "note": "Oxidation in several steps. Its record lists a doubt.", "ωB97M-V": 4.7, "PBE0-D3(BJ)": 1.0, "r²SCAN-D4": 3.4, "LC-ωPBE-D3(BJ)": 3.4}, {"member": "Ga(OH)₂(H₂O)–AsH₂", "note": "Oxidation in several steps. Its record lists a doubt.", "ωB97M-V": 12.9, "PBE0-D3(BJ)": 23.1, "r²SCAN-D4": 14.5, "LC-ωPBE-D3(BJ)": 18.2, "ωB97M-V in C-PCM": 10.6}, {"member": "In(OH)₂(H₂O)–AsH₂", "note": "Oxidation in several steps. Its record lists a doubt.", "ωB97M-V": 4.7, "PBE0-D3(BJ)": 4.2, "r²SCAN-D4": 1.9, "LC-ωPBE-D3(BJ)": 2.3, "ωB97M-V in C-PCM": 1.2}]}, {"quantity": "the path's highest free energy above the separate reactants at 25 °C, in kJ/mol", "methods_and_checks": ["Each cluster is a free molecule, whose name gives the bond that breaks after a dash, or as atoms 1 and 2 of its SMILES, and one step's rate isn't a film's etch rate. The functionals' values are def2-TZVPD single points by PySCF 2.15.1, in SMD water unless another continuum is named, on B3LYP-D4's structures, which a learned potential proposed, and with B3LYP-D4's vibrations. Any CCSD(T) is Psi4 1.11's DLPNO, with MP2's correction to the basis limit and ωB97M-V's solvation. The separate reactants are the cluster alone, and the etchant with its waters, each at 1 mol/L but for water, which is pure. Every method's barrier is along the path whose top is the lowest found by ωB97M-V, though it may start from a minimum beside that path, and every method's highest free energy is on that same path, which needn't be the lowest by the other methods. These calculations missed their check against measurements. ωB97M-V's barriers are 13 kJ/mol (17%) off on average for molecules in water, and order 49 of 53 clearly different pairs rightly, but its differences are about as far off as the measured ones are large. Against films' etch rates it's 27 kJ/mol (30%) off for Si, Ge and their compounds, and 44 (54%) too low for metals' oxides. It orders only 24 of 35 clear pairs of films rightly, and wrongly makes nitride faster than silica in dilute HF, and Ge slower than Si in H₂O₂.", "A metal starts with at most four neighbours here, fewer than it has in many solids, and so may react far more easily than its film. Its levels include its uptake of water, which is taken to be fast, so they aren't like for like with a nonmetal's. It can take up only the case's own few waters, which it shares with any second metal, so it may still have too few.", "The products' complex is the lowest oxidised form that was found, which may lie further steps beyond the last saddle."], "members": [{"member": "Al(OH)₂(H₂O)–AsH₂", "ωB97M-V": 4.7, "PBE0-D3(BJ)": -3.2, "r²SCAN-D4": 0.4, "LC-ωPBE-D3(BJ)": 1.3, "ωB97M-V in C-PCM": -2.2}, {"member": "Ga(OH)₂(H₂O)–AsH₂", "ωB97M-V": 12.9, "PBE0-D3(BJ)": 3.3, "r²SCAN-D4": 3.4, "LC-ωPBE-D3(BJ)": 10.6, "ωB97M-V in C-PCM": 3.9}, {"member": "In(OH)₂(H₂O)–AsH₂", "ωB97M-V": 4.7, "PBE0-D3(BJ)": 4.2, "r²SCAN-D4": 1.9, "LC-ωPBE-D3(BJ)": 2.3, "ωB97M-V in C-PCM": -11.2}], "agreement": {"margin": 4.0, "all methods": {"on_each_member's_sign": {"agree": 0, "disagree": 1, "too_close_to_tell": 2}, "on_each_pair's_order": {"agree": 0, "disagree": 1, "too_close_to_tell": 2}}, "PBE0-D3(BJ) against ωB97M-V": {"on_each_member's_sign": {"agree": 1, "disagree": 0, "too_close_to_tell": 2}, "on_each_pair's_order": {"agree": 1, "disagree": 0, "too_close_to_tell": 2}, "mean_difference": -6.0, "mean_absolute_difference_as_percent_of_the_mean_size": 80.7, "mean_absolute_difference_in_changes_between_members_as_percent_of_their_mean_size": 111.0}, "r²SCAN-D4 against ωB97M-V": {"on_each_member's_sign": {"agree": 0, "disagree": 0, "too_close_to_tell": 3}, "on_each_pair's_order": {"agree": 0, "disagree": 0, "too_close_to_tell": 3}, "mean_difference": -5.53, "mean_absolute_difference_as_percent_of_the_mean_size": 74.4, "mean_absolute_difference_in_changes_between_members_as_percent_of_their_mean_size": 81.7}, "LC-ωPBE-D3(BJ) against ωB97M-V": {"on_each_member's_sign": {"agree": 1, "disagree": 0, "too_close_to_tell": 2}, "on_each_pair's_order": {"agree": 2, "disagree": 0, "too_close_to_tell": 1}, "mean_difference": -2.7, "mean_absolute_difference_as_percent_of_the_mean_size": 36.3, "mean_absolute_difference_in_changes_between_members_as_percent_of_their_mean_size": 13.4}, "ωB97M-V in C-PCM against ωB97M-V": {"on_each_member's_sign": {"agree": 0, "disagree": 1, "too_close_to_tell": 2}, "on_each_pair's_order": {"agree": 2, "disagree": 0, "too_close_to_tell": 1}, "mean_difference": -10.6, "mean_absolute_difference_as_percent_of_the_mean_size": 142.6, "mean_absolute_difference_in_changes_between_members_as_percent_of_their_mean_size": 109.8}}}, {"quantity": "the free energy of the whole reaction with the neutral reagent, between separate molecules with no explicit water at 25 °C, in kJ/mol", "methods_and_checks": ["Each cluster is a free molecule, whose name gives the bond that breaks after a dash, or as atoms 1 and 2 of its SMILES, and one step's rate isn't a film's etch rate. The functionals' values are def2-TZVPD single points by PySCF 2.15.1, in SMD water unless another continuum is named, on B3LYP-D4's structures, which a learned potential proposed, and with B3LYP-D4's vibrations. Any CCSD(T) is Psi4 1.11's DLPNO, with MP2's correction to the basis limit and ωB97M-V's solvation. The separate reactants are the cluster alone, and the etchant with its waters, each at 1 mol/L but for water, which is pure.", "Against eight measured equilibria, ωB97M-V's net reactions are 28 kJ/mol (109%) too favourable for the four in which HF replaces a borate's OH, and 6 (47%) off on average for the rest."], "members": [{"member": "Al(OH)₂(H₂O)–AsH₂", "ωB97M-V": -267.2, "PBE0-D3(BJ)": -258.2, "r²SCAN-D4": -264.3, "LC-ωPBE-D3(BJ)": -262.8, "CCSD(T)": -263.1, "ωB97M-V in C-PCM": -254.0}, {"member": "Ga(OH)₂(H₂O)–AsH₂", "ωB97M-V": -220.2, "PBE0-D3(BJ)": -214.9, "r²SCAN-D4": -218.6, "LC-ωPBE-D3(BJ)": -220.4, "CCSD(T)": -214.7, "ωB97M-V in C-PCM": -210.1}, {"member": "In(OH)₂(H₂O)–AsH₂", "ωB97M-V": -207.6, "PBE0-D3(BJ)": -201.5, "r²SCAN-D4": -205.0, "LC-ωPBE-D3(BJ)": -211.1, "CCSD(T)": -204.7, "ωB97M-V in C-PCM": -198.2}], "agreement": {"margin": 4.0, "all methods": {"on_each_member's_sign": {"agree": 3, "disagree": 0}, "on_each_pair's_order": {"agree": 3, "disagree": 0}}, "PBE0-D3(BJ) against ωB97M-V": {"on_each_member's_sign": {"agree": 3, "disagree": 0}, "on_each_pair's_order": {"agree": 3, "disagree": 0}, "mean_difference": 6.8, "mean_absolute_difference_as_percent_of_the_mean_size": 2.9, "mean_absolute_difference_in_changes_between_members_as_percent_of_their_mean_size": 6.2}, "r²SCAN-D4 against ωB97M-V": {"on_each_member's_sign": {"agree": 3, "disagree": 0}, "on_each_pair's_order": {"agree": 3, "disagree": 0}, "mean_difference": 2.37, "mean_absolute_difference_as_percent_of_the_mean_size": 1.0, "mean_absolute_difference_in_changes_between_members_as_percent_of_their_mean_size": 2.2}, "LC-ωPBE-D3(BJ) against ωB97M-V": {"on_each_member's_sign": {"agree": 3, "disagree": 0}, "on_each_pair's_order": {"agree": 3, "disagree": 0}, "mean_difference": 0.233, "mean_absolute_difference_as_percent_of_the_mean_size": 1.2, "mean_absolute_difference_in_changes_between_members_as_percent_of_their_mean_size": 13.3}, "CCSD(T) against ωB97M-V": {"on_each_member's_sign": {"agree": 3, "disagree": 0}, "on_each_pair's_order": {"agree": 3, "disagree": 0}, "mean_difference": 4.17, "mean_absolute_difference_as_percent_of_the_mean_size": 1.8, "mean_absolute_difference_in_changes_between_members_as_percent_of_their_mean_size": 4.4}, "ωB97M-V in C-PCM against ωB97M-V": {"on_each_member's_sign": {"agree": 3, "disagree": 0}, "on_each_pair's_order": {"agree": 3, "disagree": 0}, "mean_difference": 10.9, "mean_absolute_difference_as_percent_of_the_mean_size": 4.7, "mean_absolute_difference_in_changes_between_members_as_percent_of_their_mean_size": 6.4}}}]}